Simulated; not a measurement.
{"material": "amorphous SiO₂/largely crystalline HfO₂ with an oxide layer of 50% Dy and 50% Y", "family": "dipole layers between amorphous silica and largely crystalline hafnia", "design": {"dopant": "Dy", "codopant": "Y", "share": 50}, "added_cations_1e14_per_cm2": {"Dy": 3.63, "Y": 3.63}, "method": "Learned potentials made this structure. NEP89 quenched the two films, and PET-MAD relaxed them, and then, with every mass set to 25 u, melted the middle of the stack at 5000 K, held it at 3200 K for 4.5 ps, cooled it to 1400 K in 9 ps and then to 100 K, and relaxed it. r²SCAN in our DFT code at 500 eV (PAW, Γ point, dipole correction) then relaxed it for up to 12 steps, towards 0.12 eV/Å. Atoms tagged 0 stayed where the potentials put them, and those tagged 2 moved as one body. The undoped stacks' and crystalline oxides' values were calculated beforehand in our DFT code, with the same PAW files. A threshold shift is the vacuum step of a blank, which is the same stack with a layer of HfO₂, less this stack's. The learned potential is poor for open 4f shells, so it melted Y in place of Dy, and only the DFT relaxation tells the two apart. There Dy is trivalent, with its 4f electrons held in the core, so their levels are left out of the gap.", "check_against_measurements": "This method missed its check: for six elements, differences between mean shifts were 0.32 V off, where 0.25 was allowed and predicting no change gives 0.44. That supports a large change's direction, and not its size. The other quantities are unchecked. Measured with Dy alone, in other stacks: about −0.25 V from a 1 nm cap, of which an unknown share reached the interface (Van Elshocht et al., Journal of Vacuum Science and Technology B 27, 209, 2009). Measured with Y alone, in other stacks: −0.14 V for 0.1 nm of its oxide, and −0.22 V for 0.7 nm (Zheng et al., IEEE Transactions on Electron Devices, 2022).", "limits": "There is no silicon channel, gate metal or fixed charge, and the layer was put at the interface by hand. The potentials have no explicit long-range electrostatics. PET-MAD's energies favour large dipoles more than r²SCAN's do, so it probably exaggerates differences between layers. The slab's free faces can set its gap. The melt's height is fixed by an assumed volume for each oxide, which the added thickness mostly repeats.", "note": "This is one small glass. Its step scatters from glass to glass by 0.6 to 1.2 V, depending on the layer, so only the mean of many is a prediction. A state's shares are as our DFT code divides it among the atoms, and another division would give other shares.", "caution": "Some of these results are doubtful; see the notes after them.", "zero_of_the_shifts": "The blank only adds HfO₂ to HfO₂, which should shift nothing, yet its vacuum step lies 0.26 ± 0.05 V from that of the stack with no layer, for an unknown cause. So the zero of these shifts is unsure by about that much, and those from the blank were mostly more negative than the measured ones.", "threshold_shift_of_all_cells_V": {"mean": -0.301, "standard_error": 0.07, "cells": 128, "mean_from_the_stack_with_no_layer": -0.036}, "r2SCAN": {"vacuum_step_hafnia_less_silica_eV": -2.115, "slab_gap_eV": 3.426, "highest_filled_state_shares": {"O": 0.96, "Si": 0.03, "Hf": 0.0, "Dy": 0.01, "Y": 0.0}, "lowest_empty_state_shares": {"O": 0.46, "Si": 0.0, "Hf": 0.53, "Dy": 0.0, "Y": 0.0}, "threshold_shift_V": 0.261, "largest_force_left_eV_per_angstrom": 0.071, "dopants": {"Dy": {"effective_coordination_number": 5.56, "oxygen_bond_angstrom": 2.279, "share_of_its_oxygens_on_Si": 0.53, "share_of_its_oxygens_on_Hf": 0.42}, "Y": {"effective_coordination_number": 4.68, "oxygen_bond_angstrom": 2.25, "share_of_its_oxygens_on_Si": 0.53, "share_of_its_oxygens_on_Hf": 0.47}}, "Si_O_Si_bridges": 41, "oxygens_on_one_Si": 14, "O_O_bonds": 0}, "structure_from_the_learned_potentials": {"cell_angstrom": [10.5, 10.5, 29.0], "elements": "O O O O O O O O O O Si O O Si O Si O Si Si Si O O Si O Si Si O O O O O O O O O Si Si Si Si O O O O Si Si Si Si O O O O O O Si O Si Si Si O Si Si O O O Si O O O O O O O Hf O O Hf O O O Hf Hf O Hf O Hf Hf Hf Hf O Hf O O Hf O O O Hf Hf Hf O O O O O O O O O O O O Hf Hf O Hf Hf O O O Hf O O Hf O O O O O Hf O O O O O O Hf O O Hf O O O O Hf O Dy Dy O O Dy Dy O O Y O O Y O Y O Y O O O", "tags": "00000010100110011001011100111000000101111111001101010010101110101011111111121122221111221121212211222221111222121122121111112121212212212211222211111111111111111111", "positions_angstrom": [[5.554, 1.892, 6.163], [6.562, 4.452, 5.655], [10.26, 9.547, 7.6], [0.335, 1.472, 8.719], [4.855, 10.169, 7.527], [3.696, 0.195, 5.187], [9.51, 5.299, 10.576], [0.95, 10.071, 5.274], [1.842, 8.862, 12.065], [6.982, 8.707, 7.628], [5.445, 3.518, 6.457], [10.256, 7.99, 14.696], [9.77, 8.599, 11.995], [2.313, 3.588, 6.091], [0.058, 5.784, 7.866], [4.836, 6.658, 9.841], [3.236, 3.378, 11.388], [0.138, 5.9, 6.251], [1.889, 1.726, 8.323], [9.29, 7.856, 13.374], [4.656, 7.613, 8.432], [4.847, 7.48, 11.198], [3.776, 9.796, 15.288], [5.7, 3.348, 13.399], [2.177, 0.62, 5.647], [10.296, 10.442, 8.929], [7.631, 4.831, 12.336], [1.948, 1.118, 11.984], [8.971, 2.07, 11.571], [8.821, 9.131, 5.57], [3.919, 3.954, 5.999], [5.776, 3.847, 8.047], [0.394, 7.495, 5.902], [2.238, 0.575, 7.255], [6.264, 9.827, 5.387], [5.835, 0.266, 10.977], [7.304, 8.705, 6.015], [3.123, 1.783, 11.088], [0.224, 5.711, 9.528], [9.721, 6.303, 13.022], [8.783, 0.559, 9.378], [6.229, 5.763, 9.857], [2.398, 5.58, 12.196], [2.632, 4.855, 10.807], [7.601, 5.665, 6.097], [6.919, 4.729, 8.851], [8.2, 1.955, 10.153], [4.458, 1.002, 11.515], [7.612, 5.646, 7.72], [3.654, 5.553, 9.776], [9.173, 5.46, 5.651], [6.308, 10.166, 12.413], [2.057, 3.175, 7.638], [10.387, 9.056, 6.058], [0.605, 9.717, 10.066], [5.102, 0.3, 6.043], [6.59, 4.709, 13.599], [5.566, 8.991, 8.393], [5.748, 9.619, 9.867], [1.933, 10.256, 12.915], [9.25, 4.968, 12.17], [7.103, 7.134, 5.56], [7.568, 4.786, 14.883], [1.957, 2.213, 5.224], [0.604, 8.471, 11.081], [1.336, 4.87, 5.741], [6.656, 1.522, 10.453], [5.424, 5.864, 13.764], [1.325, 4.576, 9.892], [0.718, 7.163, 10.129], [2.913, 1.56, 9.532], [7.911, 3.464, 9.417], [0.582, 2.897, 17.578], [7.739, 7.977, 13.608], [8.37, 6.754, 20.104], [1.322, 7.215, 22.281], [8.538, 9.758, 19.882], [4.68, 7.136, 20.222], [8.321, 5.849, 23.757], [10.072, 4.55, 23.386], [4.824, 1.966, 22.284], [4.824, 5.846, 23.753], [10.406, 0.089, 19.689], [8.265, 2.8, 20.297], [7.948, 4.991, 16.781], [3.474, 2.587, 16.31], [6.57, 9.799, 23.383], [6.574, 4.553, 23.384], [7.738, 4.731, 18.914], [6.462, 10.054, 19.787], [6.57, 8.326, 21.991], [1.632, 6.967, 20.185], [1.321, 1.964, 22.285], [4.555, 4.131, 15.854], [1.32, 8.655, 23.806], [8.32, 0.597, 23.76], [3.038, 8.171, 19.463], [8.694, 8.285, 18.201], [10.07, 9.8, 23.384], [3.073, 3.076, 21.999], [10.072, 3.076, 21.998], [8.319, 8.656, 23.803], [4.825, 3.406, 23.81], [9.768, 1.507, 18.43], [1.305, 1.762, 20.208], [2.417, 1.401, 17.755], [4.416, 9.79, 19.476], [4.818, 0.597, 23.756], [10.072, 8.326, 21.994], [3.072, 8.327, 21.994], [10.151, 3.989, 13.136], [8.321, 7.214, 22.278], [9.288, 4.642, 20.194], [2.386, 2.794, 14.772], [4.821, 7.215, 22.279], [3.073, 4.55, 23.386], [0.348, 4.264, 19.177], [1.322, 5.845, 23.754], [6.823, 0.95, 18.489], [6.535, 2.958, 19.172], [1.824, 9.786, 19.768], [10.254, 1.48, 16.028], [6.344, 6.292, 19.346], [0.008, 9.138, 18.206], [8.322, 3.407, 23.81], [9.054, 6.662, 17.102], [10.069, 5.797, 21.798], [5.158, 4.52, 19.348], [8.322, 1.964, 22.285], [4.858, 1.9, 20.107], [1.321, 3.404, 23.813], [3.064, 0.548, 21.799], [2.445, 5.86, 15.031], [3.072, 5.799, 21.799], [10.067, 0.548, 21.8], [3.074, 0.895, 19.588], [4.821, 8.654, 23.807], [6.569, 0.548, 21.799], [8.321, 1.229, 16.79], [6.283, 6.106, 17.311], [1.319, 0.596, 23.758], [6.573, 5.798, 21.796], [6.574, 3.077, 21.996], [3.07, 9.802, 23.384], [2.508, 9.464, 16.186], [3.491, 4.426, 13.678], [0.371, 9.726, 15.988], [7.901, 1.411, 14.776], [8.45, 9.739, 16.777], [9.825, 1.87, 13.567], [4.318, 6.366, 16.145], [3.345, 10.124, 13.714], [4.562, 0.757, 15.634], [5.974, 1.279, 13.892], [10.005, 4.183, 16.459], [0.658, 0.046, 13.856], [5.697, 8.021, 13.057], [6.673, 8.328, 18.783], [2.828, 5.091, 19.424], [2.388, 3.874, 17.594], [0.354, 5.697, 14.933], [7.261, 3.009, 17.221], [4.773, 8.511, 15.133], [3.264, 6.808, 18.023]]}, "structure_after_r2SCAN": {"cell_angstrom": [10.5, 10.5, 29.0], "elements": "O O O O O O O O O O Si O O Si O Si O Si Si Si O O Si O Si Si O O O O O O O O O Si Si Si Si O O O O Si Si Si Si O O O O O O Si O Si Si Si O Si Si O O O Si O O O O O O O Hf O O Hf O O O Hf Hf O Hf O Hf Hf Hf Hf O Hf O O Hf O O O Hf Hf Hf O O O O O O O O O O O O Hf Hf O Hf Hf O O O Hf O O Hf O O O O O Hf O O O O O O Hf O O Hf O O O O Hf O Dy Dy O O Dy Dy O O Y O O Y O Y O Y O O O", "tags": "00000010100110011001011100111000000101111111001101010010101110101011111111121122221111221121212211222221111222121122121111112121212212212211222211111111111111111111", "positions_angstrom": [[5.554, 1.892, 6.163], [6.562, 4.452, 5.655], [10.26, 9.547, 7.6], [0.335, 1.472, 8.719], [4.855, 10.169, 7.527], [3.696, 0.195, 5.187], [9.532, 5.298, 10.511], [0.95, 10.071, 5.274], [1.924, 8.823, 11.979], [6.982, 8.707, 7.628], [5.445, 3.518, 6.457], [10.386, 7.942, 14.591], [9.832, 8.564, 11.929], [2.313, 3.588, 6.091], [0.058, 5.784, 7.866], [4.83, 6.651, 9.819], [3.259, 3.366, 11.328], [0.138, 5.9, 6.251], [1.889, 1.726, 8.323], [9.368, 7.825, 13.309], [4.656, 7.613, 8.432], [4.83, 7.477, 11.171], [3.867, 9.727, 15.202], [5.724, 3.323, 13.208], [2.177, 0.62, 5.647], [10.296, 10.442, 8.929], [7.67, 4.813, 12.2], [2.003, 1.086, 11.926], [9.019, 2.08, 11.504], [8.821, 9.131, 5.57], [3.919, 3.954, 5.999], [5.776, 3.847, 8.047], [0.394, 7.495, 5.902], [2.238, 0.575, 7.255], [6.264, 9.827, 5.387], [5.877, 0.266, 10.942], [7.304, 8.705, 6.015], [3.172, 1.771, 11.042], [0.254, 5.695, 9.494], [9.73, 6.264, 12.96], [8.781, 0.545, 9.356], [6.225, 5.763, 9.854], [2.37, 5.544, 12.145], [2.628, 4.834, 10.753], [7.601, 5.665, 6.097], [6.919, 4.729, 8.851], [8.224, 1.959, 10.108], [4.51, 1.007, 11.495], [7.612, 5.646, 7.72], [3.653, 5.544, 9.74], [9.173, 5.46, 5.651], [6.36, 10.148, 12.362], [2.057, 3.175, 7.638], [10.387, 9.056, 6.058], [0.641, 9.714, 10.036], [5.102, 0.3, 6.043], [6.633, 4.655, 13.448], [5.566, 8.991, 8.393], [5.776, 9.609, 9.858], [2.0, 10.212, 12.83], [9.292, 4.936, 12.092], [7.103, 7.134, 5.56], [7.621, 4.643, 14.72], [1.957, 2.213, 5.224], [0.668, 8.445, 11.017], [1.336, 4.87, 5.741], [6.685, 1.532, 10.438], [5.497, 5.831, 13.665], [1.329, 4.532, 9.847], [0.787, 7.134, 10.083], [2.951, 1.537, 9.494], [7.924, 3.463, 9.383], [0.656, 2.777, 17.394], [7.829, 7.994, 13.587], [8.435, 6.66, 19.861], [1.382, 7.113, 22.032], [8.586, 9.636, 19.664], [4.738, 7.032, 19.979], [8.382, 5.747, 23.508], [10.132, 4.448, 23.137], [4.885, 1.864, 22.035], [4.885, 5.744, 23.504], [10.452, -0.042, 19.465], [8.329, 2.66, 20.056], [8.059, 4.861, 16.59], [3.544, 2.515, 16.143], [6.63, 9.697, 23.134], [6.635, 4.451, 23.135], [7.794, 4.613, 18.714], [6.522, 9.925, 19.547], [6.631, 8.224, 21.742], [1.704, 6.876, 19.943], [1.382, 1.862, 22.036], [4.634, 4.042, 15.691], [1.381, 8.553, 23.557], [8.38, 0.495, 23.512], [3.097, 8.083, 19.197], [8.76, 8.157, 17.951], [10.13, 9.698, 23.135], [3.133, 2.974, 21.751], [10.133, 2.974, 21.749], [8.379, 8.554, 23.554], [4.886, 3.304, 23.561], [9.826, 1.376, 18.226], [1.366, 1.675, 19.968], [2.434, 1.292, 17.518], [4.472, 9.692, 19.243], [4.879, 0.495, 23.507], [10.132, 8.224, 21.745], [3.132, 8.225, 21.745], [10.212, 3.965, 13.045], [8.382, 7.112, 22.03], [9.341, 4.518, 19.984], [2.465, 2.713, 14.603], [4.881, 7.112, 22.03], [3.134, 4.448, 23.137], [0.374, 4.151, 18.965], [1.383, 5.743, 23.505], [6.874, 0.833, 18.265], [6.597, 2.841, 18.948], [1.883, 9.694, 19.542], [10.312, 1.4, 15.845], [6.41, 6.191, 19.105], [0.072, 8.991, 18.016], [8.383, 3.305, 23.562], [9.164, 6.547, 16.865], [10.13, 5.695, 21.549], [5.224, 4.418, 19.11], [8.382, 1.862, 22.037], [4.902, 1.805, 19.861], [1.382, 3.302, 23.564], [3.125, 0.446, 21.55], [2.551, 5.787, 14.912], [3.132, 5.697, 21.551], [10.128, 0.446, 21.552], [3.124, 0.795, 19.344], [4.882, 8.552, 23.558], [6.63, 0.446, 21.551], [8.383, 1.114, 16.585], [6.392, 5.999, 17.091], [1.379, 0.494, 23.509], [6.634, 5.696, 21.547], [6.635, 2.975, 21.748], [3.131, 9.7, 23.135], [2.628, 9.352, 16.132], [3.563, 4.369, 13.545], [0.486, 9.672, 15.854], [7.961, 1.355, 14.601], [8.546, 9.633, 16.559], [9.909, 1.841, 13.471], [4.442, 6.313, 15.94], [3.398, 10.078, 13.65], [4.647, 0.686, 15.548], [6.006, 1.28, 13.777], [10.086, 4.073, 16.273], [0.713, -0.016, 13.751], [5.801, 8.002, 12.971], [6.729, 8.222, 18.527], [2.938, 5.009, 19.201], [2.462, 3.76, 17.438], [0.461, 5.643, 14.8], [7.341, 2.896, 17.02], [4.878, 8.461, 15.02], [3.355, 6.701, 17.796]]}, "notes_on_the_results": {"known_limit": "Where our DFT code holds a lanthanide's 4f shell in the core, it uses pslibrary's PAW files with an added f projector. That projector was set by agreement with VASP, so a repeat in VASP isn't wholly independent. "}, "run_times": ["melt and quench of 2 cells with the learned potential PET-MAD, 64 runs (164 atoms): 2,441 to 5,552 s each on 4 vCPUs (AMD EPYC, Intel Xeon).", "r²SCAN relaxation in our DFT code, 128 runs (164 atoms): 108 to 2,228 s each on 16 vCPUs (AMD EPYC, Intel Xeon).", "HSE06 single point in our DFT code, 4 runs (164 atoms): 458 to 1,429 s each on 16 vCPUs (AMD EPYC, Intel Xeon)."]}